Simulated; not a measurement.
{"formula": "CePdZn", "space_group": "Pnma", "property": "magnetic ground state among collinear orders", "method": {"name": "r²SCAN", "program": "dft", "known_error": "On compounds of Ce, Yb and the actinides in our tests, it told rightly whether a magnet has a net moment or is an antiferromagnet in 29 of 41, and gave moments to 30 of 43 that have no magnetic order."}, "notes": ["The moments are spins alone, and a site's is that within a sphere whose radius is about 0.4 of its atom's shortest bond.", "The polarisation is averaged over about 0.1 eV.", "r²SCAN leaves the 4f electron of trivalent Ce at the Fermi level, which can make an insulator a metal. A partly filled 4f shell has several states in r²SCAN, and a calculation can end in one that is up to 0.1 eV per atom above the lowest.", "r²SCAN can give a metal moments that are too large, or that the real one lacks, and can choose the wrong order.", "The moment on Ce is the spin alone, without the orbital moment, which opposes the spin and is usually larger."], "caution": "Some of these results are doubtful; see the notes after them.", "structure": {"cell": {"a": 7.024, "b": 4.448, "c": 7.968}, "sites": [["Ce", "4c", 0.0317, 0.25, 0.1954], ["Pd", "4c", 0.2708, 0.25, 0.895], ["Zn", "4c", 0.1551, 0.25, 0.5705]], "relaxed_in": "r²SCAN", "starting_structure": "a calculated one from the Materials Project"}, "values": {"magnetic_order": "ferromagnetic", "kind_of_order_is_decided_in_this_method": false, "net_moment_μB_per_formula_unit": 1.16, "magnetisation_T": 0.22, "site_moments_μB": {"Ce": 0.98}, "spin_polarisation_at_fermi_level_percent": 25, "list_of_orders": [{"order": "parallel spins", "energy_meV_per_magnetic_atom": 0}, {"order": "spins opposed in none of the Ce–Ce pairs at 3.62 Å, half at 3.85 Å and all at 4.45 Å", "energy_meV_per_magnetic_atom": 1.4}, {"order": "spins opposed in half of the Ce–Ce pairs at 3.62 Å, half at 3.85 Å and all at 4.45 Å", "energy_meV_per_magnetic_atom": 1.7}, {"order": "spins opposed in none of the Ce–Ce pairs at 3.62 Å, all at 3.85 Å and none at 4.45 Å", "energy_meV_per_magnetic_atom": 2.5}, {"order": "spins opposed in all of the Ce–Ce pairs at 3.62 Å, none at 3.85 Å and none at 4.45 Å", "energy_meV_per_magnetic_atom": 6.2}]}, "measured": ["The measured magnetic order is antiferromagnetic, from magnetic data, at low temperature (Hermes et al., Zeitschrift für Anorganische und Allgemeine Chemie, 2009).", "A real order can be non-collinear, or repeat over a longer distance than any of the few arrangements that are calculated."], "ground_state": {"method": "r²SCAN", "program": "dft", "energy_above_hull_meV_per_atom": 0}, "notes_on_the_results": {"notes": ["By their coarse meshes of k-points, the list's energies can be several meV off.", "Learned potentials relaxed some other structures of this formula and put them higher, and DFT didn't calculate them, so one may still be lower.", "The magnetic order is undecided, since the lowest states are too close to rank with confidence. One of them has opposed spins and no net moment, and the values are for another.", "This is the lowest state found from 11 collinear starts. The list's distances and energies, per Ce, are from rougher runs with fewer k-points, on the structure relaxed from parallel spins. With the full k-points, and relaxed only where that promised a gain, the best other state lies 1.2 meV per Ce higher. The list leaves out further states, from +3.7 up."]}}